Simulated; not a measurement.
{"formula": "Ta5Ge3", "space_group": "I4/mcm", "property": "relaxed structure and ground state", "method": {"name": "PBE+D3", "program": "dft", "in_general": "The crystal is relaxed with density functional theory in a plane-wave PAW code, using PBE+D3, with spin. That is PBE, a GGA functional, with the D3(BJ) correction for dispersion forces. DFT starts from a learned potential's guess (PET-MAD or PET-OMat) where that lies near the starting structure, and from the starting structure too where the guess goes far. A few collinear magnetic orders are tried wherever a moment survives, and the relaxation keeps the starting symmetry unless such an order lowers it. All this is at 0 K, for perfectly ordered crystals, without zero-point energy, spin–orbit coupling or a Hubbard U."}, "structure": {"cell": {"a": 6.605, "c": 11.974}, "sites": [["Ta", "4c", 0, 0, 0], ["Ta", "16l", 0.1604, 0.6604, 0.1543], ["Ge", "4a", 0, 0, 0.25], ["Ge", "8h", 0.3636, 0.8636, 0]], "relaxed_in": "PBE+D3", "starting_structure": "a calculated one from the Materials Project", "before_relaxation": {"space_group": "I4/mcm", "cell": {"a": 6.635, "c": 12.017}, "sites": [["Ta", "4c", 0, 0, 0], ["Ta", "16l", 0.1608, 0.6608, 0.1538], ["Ge", "4a", 0, 0, 0.25], ["Ge", "8h", 0.3641, 0.8641, 0]]}}, "values": {"volume_Å3_per_atom": 16.32, "density_g_per_cm3": 14.28, "formation_energy_eV_per_atom": -0.434, "band_gap_eV": 0.0, "magnetic_order": "none"}, "notes_on_the_results": {"notes": ["Relaxed Ta₅Ge₃: space group I4/mcm, 16 atoms in the primitive cell, 16.32 Å³ per atom, 14.28 g/cm³", "Neighbours: Ta1 has 6 Ge (4 at 2.56 and 2 at 2.99 Å) and 8 Ta at 3.09 Å. Ta2 has 5 Ge (1 at 2.65, 2 at 2.70 and 2 at 2.73 Å) and 10 Ta (6 at 2.84 to 3.12 and 4 at 3.51 Å). Ge1 has 10 Ta (8 at 2.73 and 2 at 2.99 Å). Ge2 has 1 Ge at 2.55 Å and 8 Ta (2 at 2.56, 2 at 2.65 and 4 at 2.70 Å).", "Formation energy: −0.434 eV per atom, from bcc Ta (space group Im-3m) and Ge (space group Fd-3m).", "Magnetism: no moments. No lower state came from starting with parallel spins.", "Band gap (PBE+D3): none, so it is a metal. The density of states at the Fermi level, averaged over about 0.1 eV, is 0.40 per eV per atom."]}, "run_times": {"this_calculation": ["PBE+D3 single point, 5 runs (16 atoms): from 10 s (147 k-points, spin-polarised, light settings) to 33 s (432 k-points) on 4 vCPUs (AMD EPYC), summing to 94 s.", "PBE+D3 relaxation (16 atoms, 144 k-points, 5 steps): 27 s on 4 vCPUs (AMD EPYC).", "PBE+D3 single point with band energies (16 atoms, 200 k-points, bands at 90 k-points): 15 s on 16 vCPUs (Intel Xeon).", "s-dftd3, D3 dispersion energies at several volumes (16 atoms): 2 s on 4 vCPUs (AMD EPYC).", "Together these used 12 vCPU-minutes."]}}